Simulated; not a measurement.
{"formula": "In3AsSe2S", "space_group": "Pmn2_1", "property": "refractive index and optical absorption", "method": {"name": "r²SCAN+rVV10 by independent particles, moved to HSE06's gap, without excitons, local fields, phonons or spin–orbit coupling", "program": "dft", "known_error": "In our tests on 54 crystals with direct gaps over 1.2 eV, it missed the refractive index measured below the gap by 3% on average, while Abbe numbers were about a quarter too high, and absorption near the edge was often only half the measured."}, "notes": ["The onsets share the error of HSE06's gap. In our tests on 150 semiconductors to which it gave 1 to 4 eV, HSE06 missed the measured gap by 0.3 eV on average, and was up to about 1 eV too narrow in ionic ones."], "caution": "Some of these results are doubtful; see the notes after them.", "values": {"refractive_index_at_long_wavelengths": 2.7, "electronic_permittivity": 7.32, "refractive_index_at_589_nm": 3.0, "refractive_index_at_589_nm_by_polarisation": {"along a": 2.82, "along b": 3.07, "along c": 3.09}, "birefringence_at_long_wavelengths": 0.046, "birefringence_at_589_nm": 0.266, "abbe_number": null, "onset_of_direct_absorption_at_1_per_μm_eV": 1.44, "onset_above_band_gap_eV": 0.43, "onset_of_direct_absorption_at_10_per_μm_eV": 2.81, "direct_absorption_at_589_nm_per_μm": 5.2, "efficiency_of_an_ideal_solar_cell_0.5_μm_thick_by_direct_absorption_percent": 21.8}, "structure": {"cell": {"a": 4.116, "b": 16.499, "c": 5.856}, "sites": [["In", "2a", 0, 0.0679, 0], ["In", "2a", 0, 0.5658, 0.0231], ["In", "2a", 0, 0.8007, 0.0222], ["As", "2a", 0, 0.9323, 0.7688], ["Se", "2a", 0, 0.4264, 0.8072], ["Se", "2a", 0, 0.6832, 0.7476], ["S", "2a", 0, 0.1975, 0.7792]], "relaxed_in": "r²SCAN+rVV10", "starting_structure": "a calculated one, made by putting other elements into a structure from the Materials Project or the Crystallography Open Database and relaxing it with the learned potential PET-OMat"}, "ground_state": {"method": "r²SCAN+rVV10", "program": "dft", "energy_above_hull_meV_per_atom": 36, "magnetic_order": "none"}, "notes_on_the_results": {"notes": ["Every transition is moved up by 0.50 eV, which makes the least direct gap 1.00 eV, as in HSE06. That is also its band gap.", "The transition across r²SCAN+rVV10's least direct gap, at Γ, is forbidden or nearly so: its Kane energy 2|p|²/m is under 0.01 eV. The first transition at that point whose mean Kane energy is 1 eV or more lies 0.36 eV higher.", "Direct absorption that is under 1 per μm, but can still matter in a thick piece, begins at the least direct gap of 1.00 eV.", "Some polarisation reaches 1 per μm at 1.10 eV, and at 1.81 eV all of them do, a spread of 0.71 eV. By axis, it is first reached at 1.10 eV along a, 1.81 eV along b and 1.80 eV along c.", "Up to 8 eV, the mean ε₂, smoothed, has peaks of 7.9 at 4.0 eV and 11 at 5.8 eV.", "Light of 589 nm lies above the direct gap, so the index there is the real part of a complex one, which we haven't tested and which can change fast with the wavelength. The mean index rises by 0.0349 from 656 to 486 nm, for an Abbe number of 57.2, which doesn't count, since the crystal absorbs at or near those wavelengths.", "Sunlight (AM1.5G) offers 48.0 mA/cm² above the band gap of 1.00 eV, of which a film 500 nm thick on a mirror, with no reflection at its front, absorbs 33.6. With only the radiative loss of a perfect absorber with that gap, a film's efficiency would be 21.8%. That is as uncertain as the absorption near the edge.", "The shift exceeds the gap that it corrects, so the strength of the absorption near the edge is uncertain.", "The remaining notes are on the crystal's structure and ground state.", "In r²SCAN+rVV10, a gap as narrow as this crystal's is often half the real one, or less."]}, "run_times": {"this_property": ["HSE06 single point with band energies (14 atoms, 50 k-points, bands at 3 k-points): 38 s on 32 vCPUs (AMD EPYC).", "r²SCAN+rVV10 single point with independent-particle optics, 2 runs (14 atoms, 100 k-points): 94 s (1 k-point for the optics, 23 empty bands) and 21 min (71 empty bands) on 4 vCPUs (AMD EPYC).", "Together these used 1.9 vCPU-hours."]}}